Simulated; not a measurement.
{"material": "amorphous SiO₂/largely crystalline HfO₂ with an oxide layer of 50% Nb and 50% Tm", "family": "dipole layers between amorphous silica and largely crystalline hafnia", "design": {"dopant": "Tm", "codopant": "Nb", "share": 50}, "added_cations_1e14_per_cm2": {"Nb": 3.63, "Tm": 3.63}, "method": "Learned potentials made this structure. NEP89 quenched the two films, and PET-MAD relaxed them, and then, with every mass set to 25 u, melted the middle of the stack at 5000 K, held it at 3200 K for 4.5 ps, cooled it to 1400 K in 9 ps and then to 100 K, and relaxed it. r²SCAN in our DFT code at 500 eV (PAW, Γ point, dipole correction) then relaxed it for up to 12 steps, towards 0.12 eV/Å. Atoms tagged 0 stayed where the potentials put them, and those tagged 2 moved as one body. The undoped stacks' and crystalline oxides' values were calculated beforehand in our DFT code, with the same PAW files. A threshold shift is the vacuum step of a blank, which is the same stack with a layer of HfO₂, less this stack's. The learned potential is poor for open 4f shells, so it melted Lu in place of Tm, and only the DFT relaxation tells the two apart. There Tm is trivalent, with its 4f electrons held in the core, so their levels are left out of the gap.", "check_against_measurements": "This method missed its check: for six elements, differences between mean shifts were 0.32 V off, where 0.25 was allowed and predicting no change gives 0.44. That supports a large change's direction, and not its size. The other quantities are unchecked. No measured shift was compared for Nb. No measured shift was compared for Tm.", "limits": "There is no silicon channel, gate metal or fixed charge, and the layer was put at the interface by hand. The potentials have no explicit long-range electrostatics. PET-MAD's energies favour large dipoles more than r²SCAN's do, so it probably exaggerates differences between layers. The slab's free faces can set its gap. The melt's height is fixed by an assumed volume for each oxide, which the added thickness mostly repeats.", "note": "This is one small glass. Its step scatters from glass to glass by 0.6 to 1.2 V, depending on the layer, so only the mean of many is a prediction. A state's shares are as our DFT code divides it among the atoms, and another division would give other shares.", "caution": "Some of these results are doubtful; see the notes after them.", "zero_of_the_shifts": "The blank only adds HfO₂ to HfO₂, which should shift nothing, yet its vacuum step lies 0.26 ± 0.05 V from that of the stack with no layer, for an unknown cause. So the zero of these shifts is unsure by about that much, and those from the blank were mostly more negative than the measured ones. This layer's mean shift is negative from the blank and positive from the stack with no layer, so the calculation doesn't show which way it moves a threshold.", "threshold_shift_of_all_cells_V": {"mean": -0.153, "standard_error": 0.073, "cells": 128, "mean_from_the_stack_with_no_layer": 0.112}, "r2SCAN": {"vacuum_step_hafnia_less_silica_eV": 0.173, "slab_gap_eV": 2.828, "highest_filled_state_shares": {"Si": 0.0, "O": 0.94, "Hf": 0.05, "Tm": 0.01, "Nb": 0.0}, "lowest_empty_state_shares": {"Si": 0.01, "O": 0.3, "Hf": 0.02, "Tm": 0.0, "Nb": 0.66}, "threshold_shift_V": -0.794, "largest_force_left_eV_per_angstrom": 0.087, "dopants": {"Nb": {"effective_coordination_number": 4.94, "oxygen_bond_angstrom": 1.939, "share_of_its_oxygens_on_Si": 0.4, "share_of_its_oxygens_on_Hf": 0.3}, "Tm": {"effective_coordination_number": 5.15, "oxygen_bond_angstrom": 2.201, "share_of_its_oxygens_on_Si": 0.53, "share_of_its_oxygens_on_Hf": 0.42}}, "Si_O_Si_bridges": 39, "oxygens_on_one_Si": 17, "O_O_bonds": 0}, "structure_from_the_learned_potentials": {"cell_angstrom": [10.5, 10.5, 30.0], "elements": "Si O O Si Si O O O O Si O O O Si O Si O Si O O O O Si O Si Si Si Si O O Si O O O Si Si Si Si O O O O Si O O O Si O O O O O O O O Si O O O O O O O O O Si O Si O Si O Si O O O Hf O O Hf O Hf Hf Hf O O Hf Hf O Hf O O O Hf O Hf O O O O O Hf Hf O O Hf O Hf O O O O O O Hf Hf O O Hf O O O O O Hf O Hf O O O Hf O Hf O O O Hf Hf O O Hf O O O O O Tm Nb O Nb O O O O O O O O O O O Tm Nb O O Tm O Nb Tm", "tags": "011110101110101011011100011100110011010010000101001111111101111000100001212211212121211222211211112122212211112111122122121122222212211212112121111111111111111111111111", "positions_angstrom": [[6.169, 8.598, 8.823], [1.24, 9.9, 11.22], [9.732, 3.143, 9.993], [0.14, 10.026, 10.059], [9.816, 5.56, 16.093], [3.147, 6.063, 7.064], [3.07, 5.356, 11.234], [7.966, 6.501, 6.321], [5.593, 8.183, 10.277], [5.128, 8.28, 14.414], [7.971, 1.118, 18.29], [3.481, 0.656, 8.484], [7.258, 2.702, 15.971], [1.668, 5.991, 7.754], [4.89, 7.768, 12.871], [1.436, 3.488, 6.455], [4.005, 7.749, 15.502], [0.585, 8.617, 12.064], [7.749, 8.847, 9.015], [0.65, 2.65, 12.096], [4.948, 1.102, 10.505], [1.494, 7.349, 11.774], [9.06, 3.06, 6.801], [9.16, 4.525, 7.445], [2.323, 1.757, 8.672], [10.163, 3.763, 11.443], [3.951, 2.25, 11.062], [1.724, 6.087, 10.79], [2.502, 4.258, 5.442], [5.231, 5.897, 5.664], [9.188, 8.218, 9.287], [8.855, 3.96, 12.329], [0.892, 1.212, 9.193], [1.892, 6.64, 9.234], [5.977, 7.431, 11.69], [1.775, 2.217, 13.176], [6.396, 6.218, 6.808], [4.488, 4.939, 11.9], [6.425, 4.864, 7.745], [9.197, 1.808, 7.834], [5.186, 9.854, 14.349], [5.918, 7.503, 7.664], [6.14, 3.351, 7.168], [2.119, 2.193, 7.119], [5.834, 2.175, 8.238], [2.891, 2.705, 9.853], [3.899, 4.96, 6.092], [5.68, 5.853, 11.398], [10.445, 3.09, 5.86], [4.702, 3.563, 6.419], [4.236, 4.825, 13.51], [0.214, 8.95, 13.57], [0.452, 5.123, 11.024], [3.119, 1.824, 12.355], [4.901, 3.488, 11.368], [3.586, 1.466, 16.786], [2.233, 0.499, 16.545], [9.363, 0.516, 10.255], [7.493, 2.953, 6.286], [3.492, 4.978, 15.954], [9.791, 8.518, 10.872], [10.412, 9.18, 8.682], [1.403, 0.896, 14.007], [9.209, 6.753, 8.652], [0.376, 6.528, 6.834], [5.028, 0.92, 8.902], [1.463, 8.483, 16.06], [9.854, 1.72, 9.317], [5.696, 10.062, 8.402], [9.309, 6.097, 7.204], [1.32, 4.409, 7.815], [2.888, 4.809, 14.441], [7.387, 10.193, 22.74], [5.64, 3.483, 20.88], [2.134, 2.457, 24.506], [5.638, 3.829, 23.03], [9.228, 8.668, 20.889], [0.553, 9.131, 18.927], [3.889, 6.412, 24.133], [7.45, 3.51, 19.06], [2.137, 3.827, 23.033], [3.934, 7.794, 20.316], [9.137, 9.079, 23.033], [5.452, 8.936, 20.981], [5.64, 5.267, 24.557], [9.158, 10.112, 19.051], [0.548, 7.786, 20.464], [7.386, 7.667, 22.549], [0.389, 6.414, 24.133], [0.384, 7.666, 22.549], [9.137, 7.708, 24.506], [2.195, 8.857, 20.931], [2.011, 0.044, 18.772], [5.639, 0.017, 24.556], [9.186, 4.754, 19.216], [9.656, 2.392, 14.88], [6.482, 7.516, 15.01], [0.791, 5.885, 16.659], [2.134, 7.707, 24.508], [4.842, 0.493, 17.061], [2.136, 9.078, 23.034], [7.389, 6.414, 24.132], [3.882, 7.666, 22.55], [0.168, 6.145, 19.413], [0.388, 1.164, 24.131], [0.387, 10.192, 22.743], [0.393, 2.253, 20.412], [0.64, 3.754, 18.922], [2.154, 1.114, 20.47], [9.233, 4.442, 17.178], [0.384, 2.415, 22.547], [2.06, 6.19, 14.382], [6.796, 9.554, 16.836], [7.116, 7.59, 17.059], [7.22, 7.922, 20.356], [9.137, 0.017, 24.556], [3.881, 2.415, 22.547], [7.317, 1.872, 20.276], [0.389, 4.943, 22.744], [2.138, 0.016, 24.557], [7.763, 5.997, 19.834], [5.635, 2.459, 24.502], [2.125, 3.672, 20.879], [3.841, 2.497, 20.293], [2.14, 5.266, 24.558], [3.888, 1.165, 24.131], [9.135, 2.459, 24.502], [3.888, 4.942, 22.743], [5.635, 7.708, 24.505], [9.138, 3.829, 23.031], [5.392, 1.211, 19.821], [7.388, 1.165, 24.129], [3.887, 10.191, 22.743], [9.216, 1.035, 20.65], [9.905, 0.013, 16.2], [5.637, 9.079, 23.032], [5.667, 10.005, 18.588], [7.383, 2.418, 22.546], [3.69, 9.398, 18.892], [5.936, 4.965, 19.369], [9.139, 5.267, 24.556], [9.336, 3.643, 20.874], [7.388, 4.944, 22.741], [2.31, 6.34, 20.661], [9.641, 5.098, 14.572], [8.039, 6.426, 13.926], [8.191, 3.099, 14.036], [3.147, 1.915, 18.306], [2.468, 6.845, 16.218], [5.348, 6.362, 20.613], [2.035, 3.485, 14.14], [4.304, 2.409, 15.699], [7.215, 1.655, 13.587], [7.289, 10.014, 19.923], [3.888, 4.283, 19.117], [8.782, 6.85, 16.094], [6.195, 5.575, 17.411], [6.932, 4.673, 14.242], [8.419, 8.205, 18.516], [2.842, 6.551, 18.157], [9.187, 2.226, 16.931], [2.054, 5.095, 19.293], [5.824, 7.938, 18.698], [7.485, 7.525, 12.193], [6.245, 0.735, 15.407], [0.187, 1.167, 18.586], [0.828, 10.055, 15.237], [5.619, 4.218, 15.835]]}, "structure_after_r2SCAN": {"cell_angstrom": [10.5, 10.5, 30.0], "elements": "Si O O Si Si O O O O Si O O O Si O Si O Si O O O O Si O Si Si Si Si O O Si O O O Si Si Si Si O O O O Si O O O Si O O O O O O O O Si O O O O O O O O O Si O Si O Si O Si O O O Hf O O Hf O Hf Hf Hf O O Hf Hf O Hf O O O Hf O Hf O O O O O Hf Hf O O Hf O Hf O O O O O O Hf Hf O O Hf O O O O O Hf O Hf O O O Hf O Hf O O O Hf Hf O O Hf O O O O O Tm Nb O Nb O O O O O O O O O O O Tm Nb O O Tm O Nb Tm", "tags": "011110101110101011011100011100110011010010000101001111111101111000100001212211212121211222211211112122212211112111122122121122222212211212112121111111111111111111111111", "positions_angstrom": [[6.169, 8.598, 8.823], [1.263, 9.936, 11.182], [9.738, 3.176, 9.917], [0.133, 10.026, 10.051], [9.87, 5.801, 15.916], [3.147, 6.063, 7.064], [3.047, 5.36, 11.263], [7.966, 6.501, 6.321], [5.49, 8.205, 10.214], [5.15, 8.464, 14.281], [7.915, 1.331, 18.082], [3.481, 0.656, 8.484], [7.2, 2.926, 15.781], [1.668, 5.991, 7.754], [4.88, 7.852, 12.786], [1.436, 3.488, 6.455], [4.09, 7.901, 15.4], [0.626, 8.674, 12.066], [7.749, 8.847, 9.015], [0.641, 2.755, 12.002], [4.942, 1.13, 10.501], [1.528, 7.407, 11.758], [9.06, 3.06, 6.801], [9.16, 4.525, 7.445], [2.323, 1.757, 8.672], [10.146, 3.849, 11.348], [3.959, 2.3, 11.039], [1.732, 6.132, 10.794], [2.502, 4.258, 5.442], [5.231, 5.897, 5.664], [9.185, 8.215, 9.3], [8.815, 4.085, 12.179], [0.892, 1.212, 9.193], [1.892, 6.64, 9.234], [5.938, 7.484, 11.609], [1.744, 2.363, 13.113], [6.396, 6.218, 6.808], [4.495, 4.978, 11.888], [6.425, 4.864, 7.745], [9.197, 1.808, 7.834], [5.096, 10.038, 14.154], [5.918, 7.503, 7.664], [6.14, 3.351, 7.168], [2.119, 2.193, 7.119], [5.834, 2.175, 8.238], [2.909, 2.736, 9.812], [3.899, 4.96, 6.092], [5.658, 5.904, 11.346], [10.445, 3.09, 5.86], [4.702, 3.563, 6.419], [4.274, 4.875, 13.507], [0.206, 9.05, 13.541], [0.425, 5.214, 10.956], [3.1, 1.936, 12.329], [4.915, 3.537, 11.332], [3.576, 1.732, 16.639], [2.239, 0.74, 16.426], [9.365, 0.528, 10.263], [7.493, 2.953, 6.286], [3.449, 5.116, 15.915], [9.815, 8.533, 10.869], [10.386, 9.191, 8.67], [1.324, 1.051, 13.924], [9.209, 6.753, 8.652], [0.376, 6.528, 6.834], [5.028, 0.92, 8.902], [1.549, 8.718, 15.975], [9.854, 1.72, 9.317], [5.696, 10.062, 8.402], [9.309, 6.097, 7.204], [1.32, 4.409, 7.815], [2.876, 4.937, 14.396], [7.472, 10.532, 22.552], [5.743, 3.776, 20.694], [2.218, 2.796, 24.318], [5.722, 4.168, 22.843], [9.307, 8.968, 20.693], [0.608, 9.422, 18.745], [3.974, 6.751, 23.946], [7.576, 3.774, 18.874], [2.222, 4.166, 22.845], [4.028, 8.107, 20.134], [9.221, 9.418, 22.845], [5.529, 9.247, 20.797], [5.724, 5.606, 24.369], [9.213, 10.404, 18.854], [0.626, 8.098, 20.285], [7.47, 8.006, 22.361], [0.474, 6.753, 23.946], [0.469, 8.005, 22.361], [9.222, 8.047, 24.318], [2.268, 9.215, 20.713], [2.082, 0.305, 18.705], [5.724, 0.356, 24.368], [9.279, 5.065, 19.017], [9.575, 2.569, 14.707], [6.558, 7.782, 14.817], [0.821, 6.167, 16.512], [2.219, 8.046, 24.32], [4.858, 0.794, 16.911], [2.221, 9.417, 22.847], [7.474, 6.753, 23.945], [3.966, 8.005, 22.362], [0.252, 6.447, 19.254], [0.472, 1.503, 23.943], [0.472, 10.53, 22.555], [0.445, 2.574, 20.232], [0.73, 4.063, 18.736], [2.211, 1.453, 20.342], [9.298, 4.673, 16.977], [0.468, 2.754, 22.359], [2.148, 6.361, 14.263], [6.779, 9.802, 16.592], [7.147, 7.855, 16.891], [7.298, 8.221, 20.181], [9.222, 0.356, 24.369], [3.965, 2.754, 22.359], [7.36, 2.166, 20.115], [0.474, 5.282, 22.556], [2.222, 0.355, 24.369], [7.841, 6.313, 19.576], [5.719, 2.798, 24.314], [2.204, 4.012, 20.7], [3.92, 2.791, 20.121], [2.225, 5.605, 24.37], [3.972, 1.504, 23.944], [9.219, 2.798, 24.314], [3.972, 5.281, 22.555], [5.72, 8.047, 24.317], [9.222, 4.168, 22.843], [5.442, 1.511, 19.641], [7.473, 1.504, 23.942], [3.971, 10.53, 22.555], [9.253, 1.383, 20.457], [9.905, 0.207, 16.192], [5.721, 9.418, 22.844], [5.765, 10.317, 18.404], [7.467, 2.757, 22.358], [3.782, 9.704, 18.723], [6.028, 5.249, 19.195], [9.223, 5.606, 24.369], [9.449, 4.02, 20.7], [7.473, 5.283, 22.553], [2.388, 6.671, 20.5], [9.748, 5.356, 14.386], [8.124, 6.664, 13.777], [8.108, 3.277, 13.869], [3.166, 2.205, 18.154], [2.524, 7.051, 16.103], [5.445, 6.664, 20.417], [1.973, 3.653, 14.054], [4.259, 2.634, 15.491], [7.111, 1.866, 13.374], [7.366, 10.3, 19.78], [3.977, 4.563, 18.96], [8.809, 7.061, 15.945], [6.22, 5.838, 17.225], [6.982, 4.924, 14.089], [8.463, 8.537, 18.295], [2.938, 6.817, 18.001], [9.151, 2.47, 16.782], [2.135, 5.383, 19.167], [5.898, 8.245, 18.525], [7.47, 7.636, 11.99], [6.173, 0.941, 15.2], [0.235, 1.474, 18.438], [0.828, 10.252, 15.214], [5.611, 4.469, 15.657]]}, "notes_on_the_results": {"known_limit": "Where our DFT code holds a lanthanide's 4f shell in the core, it uses pslibrary's PAW files with an added f projector. That projector was set by agreement with VASP, so a repeat in VASP isn't wholly independent. "}, "run_times": ["melt and quench of 2 cells with the learned potential PET-MAD, 64 runs (168 atoms): 2,195 to 6,364 s each on 4 vCPUs (AMD EPYC, Intel Xeon).", "r²SCAN relaxation in our DFT code, 128 runs (168 atoms): 156 to 834 s each on 16 vCPUs (AMD EPYC, Intel Xeon).", "HSE06 single point in our DFT code, 4 runs (168 atoms): 662 to 961 s each on 16 vCPUs (AMD EPYC)."]}